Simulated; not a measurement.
{"formula": "ScZrTi2Sb2", "space_group": "I4mm", "property": "magnetic moments under pressure", "method": {"name": "r²SCAN, from cells of slightly less and more volume with the shape and atoms relaxed, at 0 K", "program": "dft", "known_error": "In our tests of r²SCAN on three strongly magnetic metals, the net moment's fall with pressure was within 12% of the measured one in two of them, but three times too small in YFe₂, and in 29 crystals whose d ln m/d ln V was 1 or more, another meta-GGA found no magnetic order in half, and typically differed by a factor of two in the rest."}, "notes": ["The values leave out spin–orbit coupling.", "The remaining notes are on the crystal's structure and ground state.", "r²SCAN can give a metal moments that are too large, or that the real one lacks, and can choose the wrong order."], "caution": "The crystal's structure or ground state is in some doubt; see the notes after the results.", "structure": {"cell": {"a": 4.028, "c": 15.435}, "sites": [["Sc", "2a", 0, 0, 0], ["Zr", "2a", 0, 0, 0.351], ["Ti", "4b", 0, 0.5, 0.1767], ["Sb", "2a", 0, 0, 0.543], ["Sb", "2a", 0, 0, 0.8096]], "relaxed_in": "r²SCAN", "starting_structure": "a calculated one from the Open Quantum Materials Database"}, "values": {"log_moment_slope_with_log_volume": 1.52, "hydrostatic_bulk_modulus_GPa": 106}, "ground_state": {"method": "r²SCAN", "program": "dft", "energy_above_hull_meV_per_atom": 0, "magnetic_order": "antiferromagnetic"}, "notes_on_the_results": {"notes": ["With 2% less and more volume (steps of 0.02 in ln V), and the shape and atoms relaxed, in the same magnetic order, the pressure changes by +2.20 and −2.02 GPa, which is a bulk modulus of 106 GPa. Each 1% of volume changes a by 0.38% and c by 0.24%.", "The integral of the spin density's size, which is 0.35 μB per atom, changes by −2.95% when squeezed and by +3.15% when stretched, so d ln m/d ln V is 1.52.", "The remaining notes are on the crystal's structure and ground state.", "In its magnetic order, a distortion shifts atoms by up to 0.02 Å, which is averaged out in the structure that is given."]}, "run_times": {"this_property": ["r²SCAN relaxation in a fixed cell, 6 runs (24 atoms, 288 k-points, spin-polarised): from 2.9 min (3 steps) to 6.1 min (4 steps) on 16 vCPUs, summing to 25 min."]}}